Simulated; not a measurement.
{"formula": "FrCoTiOF5", "space_group": "Imma", "property": "orbital make-up of the electronic states", "method": {"name": "r²SCAN+U (U = 2.3 eV on Co and 1.4 eV on Ti), with Löwdin's projections of the states", "program": "our DFT code", "known_error": "In our tests on eleven compounds of Cr to Ni, VASP's U, which acts on other orbitals than our DFT code's, gave the d states 1 to 9 points more of the valence edge, in one made the lowest empty state another band's, and moved the d states' centre up by up to 0.4 eV and the anion's p down by up to 0.6 in the five where those were compared, while another choice of orbitals often changes a share by 10 to 60% of itself."}, "notes": ["Our DFT code projects the states on free atoms' orbitals, made orthogonal by Löwdin's method, and our own script averages over energy, so counts and shares are approximate.", "A shell's centre is the mean energy of the middle 80% of its filled states, over all its element's atoms, and its marks are the means around their 10% and 90% points. Its count includes its share of the bonds, so a formally empty shell has one too.", "What a shell has below the lowest energy that is counted, as in the 2s bands of N, O and F, is left out, so its count can be short.", "Energies are from the valence-band top, and states are counted down to −12 eV. A shell may have gaps between its marks, so its centre is a mean and needn't be a level. Weight in a distant band can pull a mark far out, and the centre too.", "The U lowers the filled states of the shell that it acts on and raises the empty ones, so these figures depend on its size.", "The shares of the highest filled and the lowest empty state are means over any states that are degenerate with them. Those within 0.3 eV can differ, since a flatter band nearby can outweigh that state.", "The rest of the states lies in shells that aren't named, such as most elements' outer s, or in no orbital, as between the atoms. Most metals' empty p shells aren't projected on, so their neighbours' counts and shares take in part of that weight.", "The values leave out spin–orbit coupling.", "The remaining notes are on the crystal's structure and ground state.", "Nearly all the compounds of Fr from which the hull is built are copies of like elements' compounds, so a missing competing phase is likelier than usual.", "In our tests on five chlorides and bromides, the gap in r²SCAN with a U was up to 1.5 eV too narrow. We have tested no fluoride, whose gap may be several eV too narrow.", "r²SCAN+U can choose the wrong magnetic order, or give one to a crystal that really has none."], "caution": "The crystal's structure or ground state is in some doubt; see the notes after the results.", "values": {"filled_shells": {"Co 3d": {"electrons_per_atom": 7.1, "centre_eV": -2.13, "lower_mark_eV": -5.4, "upper_mark_eV": -0.1}, "Ti 3d": {"electrons_per_atom": 1.8, "centre_eV": -4.03, "lower_mark_eV": -6.0, "upper_mark_eV": -1.4}, "O 2p": {"electrons_per_atom": 4.9, "centre_eV": -1.87, "lower_mark_eV": -4.5, "upper_mark_eV": -1.0}, "F 2p": {"electrons_per_atom": 5.7, "centre_eV": -4.12, "lower_mark_eV": -5.8, "upper_mark_eV": -2.3}}, "shares_within_0.3_eV_of_the_valence_band_top_percent": {"Co 3d": 84, "F 2p": 14, "O 2p": 1, "the rest": 1}, "shares_within_0.3_eV_of_the_conduction_band_bottom_percent": {"Ti 3d": 89, "F 2p": 6, "O 2p": 2, "Co 3d": 1, "the rest": 2}, "shares_of_the_highest_filled_state_percent": {"Co 3d": 84, "F 2p": 15}, "shares_of_the_lowest_empty_state_percent": {"Ti 3d": 92, "F 2p": 6, "Co 3d": 2, "the rest": 1}}, "structure": {"cell": {"a": 7.257, "b": 7.466, "c": 10.472}, "sites": [["Fr", "4e", 0, 0.25, 0.6155], ["Co", "4a", 0, 0, 0], ["Ti", "4c", 0.25, 0.25, 0.25], ["O", "4e", 0, 0.25, 0.2889], ["F", "4e", 0, 0.25, 0.9291], ["F", "16j", 0.2107, 0.0659, 0.1224]], "relaxed_in": "r²SCAN+U (U = 2.3 eV on Co and 1.4 eV on Ti)", "starting_structure": "a guess, made by putting other elements into another crystal's structure, with its cell estimated from like compounds, by learned potentials and a fit to DFT's volumes"}, "ground_state": {"method": "r²SCAN+U", "program": "our DFT code", "energy_above_hull_meV_per_atom": 17, "magnetic_order": "antiferromagnetic"}, "notes_on_the_results": {"notes": ["The remaining notes are on the crystal's structure and ground state.", "The electrons with a U may settle in several states, and this is the lowest that a search found in this cell."]}, "run_times": {"this_property": ["Our DFT code, r²SCAN+U single point with density of states (36 atoms, 48 k-points, 384-point k-mesh for the density of states, spin-polarised): 4.7 min on 16 vCPUs (Intel Xeon)."]}}